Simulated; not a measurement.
{"material": "amorphous SiO₂/largely crystalline HfO₂ with an oxide layer of 75% B and 25% Sm", "family": "dipole layers between amorphous silica and largely crystalline hafnia", "design": {"dopant": "Sm", "codopant": "B", "share": 75}, "added_cations_1e14_per_cm2": {"B": 5.44, "Sm": 1.81}, "method": "Learned potentials made this structure. NEP89 quenched the two films, and PET-MAD relaxed them, and then, with every mass set to 25 u, melted the middle of the stack at 5000 K, held it at 3200 K for 4.5 ps, cooled it to 1400 K in 9 ps and then to 100 K, and relaxed it. r²SCAN in our DFT code at 500 eV (PAW, Γ point, dipole correction) then relaxed it for up to 12 steps, towards 0.12 eV/Å. Atoms tagged 0 stayed where the potentials put them, and those tagged 2 moved as one body. The undoped stacks' and crystalline oxides' values were calculated beforehand in our DFT code, with the same PAW files. A threshold shift is the vacuum step of a blank, which is the same stack with a layer of HfO₂, less this stack's. The learned potential is poor for open 4f shells, so it melted Y in place of Sm, and only the DFT relaxation tells the two apart. There Sm is trivalent, with its 4f electrons held in the core, so their levels are left out of the gap.", "check_against_measurements": "This method missed its check: for six elements, differences between mean shifts were 0.32 V off, where 0.25 was allowed and predicting no change gives 0.44. That supports a large change's direction, and not its size. The other quantities are unchecked. No measured shift was compared for B. No measured shift was compared for Sm.", "limits": "There is no silicon channel, gate metal or fixed charge, and the layer was put at the interface by hand. The potentials have no explicit long-range electrostatics. PET-MAD's energies favour large dipoles more than r²SCAN's do, so it probably exaggerates differences between layers. The slab's free faces can set its gap. The melt's height is fixed by an assumed volume for each oxide, which the added thickness mostly repeats.", "note": "This is one small glass. Its step scatters from glass to glass by 0.6 to 1.2 V, depending on the layer, so only the mean of many is a prediction. A state's shares are as our DFT code divides it among the atoms, and another division would give other shares.", "caution": "Some of these results are doubtful; see the notes after them.", "zero_of_the_shifts": "The blank only adds HfO₂ to HfO₂, which should shift nothing, yet its vacuum step lies 0.26 ± 0.05 V from that of the stack with no layer, for an unknown cause. So the zero of these shifts is unsure by about that much, and those from the blank were mostly more negative than the measured ones. This layer's mean shift is negative from the blank and positive from the stack with no layer, so the calculation doesn't show which way it moves a threshold.", "threshold_shift_of_all_cells_V": {"mean": -0.208, "standard_error": 0.078, "cells": 127, "mean_from_the_stack_with_no_layer": 0.052}, "r2SCAN": {"vacuum_step_hafnia_less_silica_eV": -1.806, "slab_gap_eV": 4.346, "highest_filled_state_shares": {"O": 0.96, "Si": 0.04, "Hf": 0.0, "B": 0.0, "Sm": 0.0}, "lowest_empty_state_shares": {"O": 0.41, "Si": 0.0, "Hf": 0.58, "B": 0.0, "Sm": 0.01}, "threshold_shift_V": 0.131, "largest_force_left_eV_per_angstrom": 0.074, "dopants": {"B": {"effective_coordination_number": 3.23, "oxygen_bond_angstrom": 1.405, "share_of_its_oxygens_on_Si": 0.17, "share_of_its_oxygens_on_Hf": 0.72}, "Sm": {"effective_coordination_number": 6.47, "oxygen_bond_angstrom": 2.35, "share_of_its_oxygens_on_Si": 0.0, "share_of_its_oxygens_on_Hf": 1.0}}, "Si_O_Si_bridges": 45, "oxygens_on_one_Si": 6, "O_O_bonds": 0}, "structure_from_the_learned_potentials": {"cell_angstrom": [10.5, 10.5, 29.0], "elements": "O O O Si O O O Si Si Si O O O O Si O O O O O O O O O O Si Si O O O Si Si O Si O O Si O O O Si Si Si O Si O O Si O O O O O O O O Si O Si O O Si Si O Si O Si Si O Si O O O Hf O O Hf O O Hf O O O Hf O O Hf Hf Hf O O Hf Hf O O O Hf Hf O O O O O O O Hf O Hf Hf Hf O O O O O O O Hf O O Hf O O Hf O Hf O O O Hf Hf O Hf O O O O O O O O Hf Hf O B Sm B O O O O O O O O B Sm O B O O B O B", "tags": "10011101101011011000001010011010111000100000101001110010001011000011011122122111111212222111221121222212211112121222111122112111111121211222212111111111111111111111", "positions_angstrom": [[5.096, 1.718, 14.516], [8.244, 7.063, 5.2], [1.873, 1.411, 7.019], [1.862, 4.64, 10.752], [1.544, 5.224, 12.227], [2.446, 5.982, 10.036], [1.326, 9.439, 7.288], [7.064, 6.784, 10.743], [10.073, 2.886, 9.603], [7.905, 9.722, 8.495], [5.118, 3.93, 13.188], [9.821, 8.393, 6.478], [8.236, 7.825, 11.252], [0.666, 4.013, 9.928], [4.308, 3.884, 6.408], [1.37, 10.447, 11.876], [5.318, 3.995, 10.455], [9.495, 9.501, 8.825], [7.973, 9.884, 5.284], [5.726, 4.216, 5.685], [7.394, 2.097, 5.552], [3.8, 10.243, 7.513], [7.326, 3.296, 14.37], [7.485, 3.846, 7.601], [7.507, 6.086, 9.336], [7.238, 3.66, 5.988], [0.405, 1.994, 6.768], [10.135, 1.705, 10.673], [6.661, 5.642, 11.835], [1.698, 5.361, 7.755], [5.344, 8.747, 12.044], [2.68, 9.256, 8.136], [2.981, 3.517, 10.567], [2.465, 9.387, 11.31], [10.144, 10.445, 17.033], [7.784, 0.582, 7.614], [1.443, 4.853, 6.224], [3.001, 4.612, 5.714], [9.517, 3.821, 13.798], [8.394, 4.509, 5.21], [8.338, 4.94, 8.459], [3.43, 1.327, 7.408], [1.965, 6.646, 8.694], [0.536, 7.417, 8.751], [7.948, 9.443, 11.402], [4.382, 4.26, 8.012], [8.824, 3.908, 9.606], [0.031, 8.687, 7.881], [7.431, 8.528, 7.456], [2.39, 9.577, 9.697], [4.02, 9.636, 11.756], [6.657, 9.684, 12.361], [0.649, 3.451, 6.131], [0.347, 5.81, 5.421], [7.315, 9.937, 9.957], [4.195, 2.248, 6.321], [9.213, 5.822, 5.736], [9.158, 5.789, 7.363], [5.224, 4.859, 11.878], [9.852, 1.128, 5.888], [5.204, 7.895, 13.424], [10.477, 0.779, 11.958], [8.248, 0.815, 6.06], [3.086, 7.684, 8.075], [8.273, 8.459, 6.041], [10.147, 2.132, 8.164], [2.531, 6.506, 12.608], [4.16, 3.416, 9.436], [3.798, 1.894, 8.881], [5.695, 3.238, 14.516], [2.139, 7.882, 11.809], [5.724, 7.769, 10.763], [9.245, 0.994, 21.524], [5.322, 9.831, 22.225], [4.112, 6.896, 16.071], [4.048, 2.688, 23.423], [5.521, 6.152, 21.913], [6.81, 9.393, 20.537], [9.489, 7.875, 21.041], [4.853, 5.534, 17.516], [9.617, 5.774, 20.037], [4.926, 9.933, 15.594], [7.531, 10.014, 18.022], [2.941, 7.714, 23.169], [4.302, 9.063, 18.435], [1.153, 4.364, 21.73], [5.415, 2.618, 21.882], [7.875, 0.952, 23.061], [0.484, 6.361, 21.712], [9.725, 10.49, 14.822], [6.499, 6.833, 16.955], [5.602, 2.64, 17.705], [2.701, 4.367, 23.032], [3.502, 9.669, 23.618], [8.908, 3.632, 21.206], [7.459, 6.768, 20.678], [0.083, 2.562, 21.99], [0.342, 1.6, 18.43], [6.12, 8.1, 22.714], [6.97, 5.939, 23.41], [3.907, 4.272, 21.387], [6.436, 4.337, 21.506], [2.013, 8.335, 17.432], [8.835, 9.473, 23.023], [1.247, 8.309, 22.26], [8.558, 6.458, 16.523], [1.222, 4.862, 15.81], [3.129, 10.142, 17.061], [8.399, 4.156, 19.19], [8.096, 7.573, 22.584], [0.152, 1.818, 13.187], [9.244, 2.621, 23.542], [7.561, 8.625, 15.522], [1.57, 2.697, 23.595], [1.672, 6.123, 23.474], [1.225, 0.706, 22.054], [4.902, 6.529, 19.331], [1.911, 6.68, 16.068], [8.832, 2.23, 18.686], [2.76, 5.945, 17.939], [10.332, 9.802, 21.461], [3.975, 7.742, 21.511], [0.342, 2.666, 15.393], [8.119, 10.384, 16.11], [6.259, 0.008, 23.8], [5.578, 8.069, 15.302], [10.376, 7.412, 16.522], [4.097, 3.734, 18.352], [1.225, 8.655, 19.789], [0.058, 8.739, 18.223], [7.72, 0.578, 19.716], [2.032, 6.222, 20.39], [8.007, 4.265, 22.908], [6.613, 1.228, 16.229], [6.538, 0.89, 21.496], [0.866, 2.509, 20.056], [1.973, 0.504, 18.336], [6.769, 2.704, 23.391], [9.4, 5.998, 22.92], [3.925, 0.892, 21.547], [4.126, 5.98, 23.432], [2.99, 7.615, 19.273], [2.8, 1.088, 23.193], [4.298, 1.325, 16.777], [10.331, 2.773, 14.091], [2.318, 4.237, 19.527], [8.327, 4.234, 14.342], [3.996, 5.916, 12.121], [5.331, 3.987, 15.951], [8.773, 7.6, 18.699], [6.231, 1.917, 19.398], [9.142, 4.938, 17.544], [9.79, 10.283, 19.514], [2.282, 6.874, 14.152], [1.607, 10.296, 15.609], [0.282, 10.428, 15.656], [6.397, 8.171, 18.881], [8.198, 5.494, 14.856], [5.234, 0.915, 15.675], [1.096, 3.25, 17.542], [6.618, 4.395, 18.315], [8.835, 6.956, 20.022], [9.223, 10.232, 11.983], [0.88, 3.637, 16.231]]}, "structure_after_r2SCAN": {"cell_angstrom": [10.5, 10.5, 29.0], "elements": "O O O Si O O O Si Si Si O O O O Si O O O O O O O O O O Si Si O O O Si Si O Si O O Si O O O Si Si Si O Si O O Si O O O O O O O O Si O Si O O Si Si O Si O Si Si O Si O O O Hf O O Hf O O Hf O O O Hf O O Hf Hf Hf O O Hf Hf O O O Hf Hf O O O O O O O Hf O Hf Hf Hf O O O O O O O Hf O O Hf O O Hf O Hf O O O Hf Hf O Hf O O O O O O O O Hf Hf O B Sm B O O O O O O O O B Sm O B O O B O B", "tags": "10011101101011011000001010011010111000100000101001110010001011000011011122122111111212222111221121222212211112121222111122112111111121211222212111111111111111111111", "positions_angstrom": [[5.274, 1.368, 14.446], [8.244, 7.063, 5.2], [1.873, 1.411, 7.019], [1.898, 4.599, 10.719], [1.56, 5.155, 12.194], [2.457, 5.96, 10.021], [1.326, 9.439, 7.288], [7.054, 6.701, 10.739], [10.084, 2.856, 9.61], [7.905, 9.722, 8.495], [5.266, 3.674, 13.142], [9.821, 8.393, 6.478], [8.238, 7.736, 11.222], [0.74, 3.923, 9.892], [4.308, 3.884, 6.408], [1.385, 10.306, 11.832], [5.42, 3.861, 10.424], [9.495, 9.501, 8.825], [7.973, 9.884, 5.284], [5.726, 4.216, 5.685], [7.394, 2.097, 5.552], [3.8, 10.243, 7.513], [7.49, 2.952, 14.245], [7.485, 3.846, 7.601], [7.466, 6.048, 9.314], [7.238, 3.66, 5.988], [0.405, 1.994, 6.768], [10.153, 1.671, 10.688], [6.701, 5.541, 11.832], [1.698, 5.361, 7.755], [5.37, 8.647, 12.052], [2.68, 9.256, 8.136], [3.064, 3.526, 10.574], [2.529, 9.287, 11.317], [10.304, 10.026, 16.96], [7.784, 0.582, 7.614], [1.443, 4.853, 6.224], [3.001, 4.612, 5.714], [9.683, 3.604, 13.793], [8.394, 4.509, 5.21], [8.338, 4.94, 8.459], [3.43, 1.327, 7.408], [1.965, 6.646, 8.694], [0.536, 7.417, 8.751], [7.952, 9.347, 11.372], [4.382, 4.26, 8.012], [8.871, 3.926, 9.609], [0.031, 8.687, 7.881], [7.431, 8.528, 7.456], [2.449, 9.522, 9.714], [4.069, 9.574, 11.788], [6.693, 9.561, 12.38], [0.649, 3.451, 6.131], [0.347, 5.81, 5.421], [7.297, 9.885, 9.956], [4.195, 2.248, 6.321], [9.213, 5.822, 5.736], [9.158, 5.789, 7.363], [5.308, 4.676, 11.873], [9.852, 1.128, 5.888], [5.241, 7.713, 13.376], [10.504, 0.646, 11.9], [8.248, 0.815, 6.06], [3.086, 7.684, 8.075], [8.273, 8.459, 6.041], [10.147, 2.132, 8.164], [2.617, 6.364, 12.595], [4.21, 3.39, 9.422], [3.798, 1.894, 8.881], [5.86, 2.896, 14.425], [2.263, 7.776, 11.84], [5.718, 7.682, 10.76], [9.432, 0.542, 21.471], [5.509, 9.379, 22.172], [4.279, 6.509, 16.013], [4.235, 2.236, 23.369], [5.708, 5.699, 21.859], [7.12, 8.954, 20.533], [9.674, 7.424, 20.989], [5.015, 5.106, 17.429], [9.817, 5.329, 19.962], [5.124, 9.546, 15.543], [7.75, 9.637, 17.964], [3.128, 7.262, 23.116], [4.429, 8.678, 18.413], [1.34, 3.912, 21.676], [5.602, 2.166, 21.829], [8.062, 0.499, 23.007], [0.67, 5.908, 21.659], [9.886, 10.056, 14.75], [6.667, 6.385, 16.885], [5.819, 2.221, 17.637], [2.888, 3.915, 22.978], [3.689, 9.216, 23.564], [9.088, 3.18, 21.15], [7.655, 6.297, 20.613], [0.27, 2.11, 21.936], [0.483, 1.172, 18.352], [6.307, 7.647, 22.661], [7.157, 5.487, 23.356], [4.094, 3.819, 21.333], [6.622, 3.885, 21.452], [2.168, 7.951, 17.384], [9.022, 9.02, 22.969], [1.434, 7.857, 22.206], [8.701, 6.072, 16.439], [1.405, 4.468, 15.759], [3.293, 9.755, 17.0], [8.568, 3.759, 19.132], [8.283, 7.121, 22.53], [0.214, 1.554, 13.211], [9.431, 2.169, 23.489], [7.718, 8.209, 15.495], [1.757, 2.245, 23.541], [1.858, 5.67, 23.42], [1.412, 0.253, 22.001], [5.038, 6.082, 19.262], [2.05, 6.305, 16.034], [8.982, 1.83, 18.624], [2.92, 5.556, 17.866], [10.519, 9.349, 21.408], [4.162, 7.289, 21.458], [0.355, 2.336, 15.422], [8.28, 9.977, 16.039], [6.446, -0.444, 23.747], [5.725, 7.678, 15.231], [10.535, 7.008, 16.469], [4.285, 3.305, 18.219], [1.372, 8.232, 19.732], [0.208, 8.326, 18.168], [7.924, 0.182, 19.674], [2.224, 5.816, 20.36], [8.194, 3.813, 22.854], [6.79, 0.84, 16.158], [6.725, 0.438, 21.442], [0.991, 2.02, 20.004], [2.157, 0.142, 18.255], [6.956, 2.252, 23.337], [9.587, 5.545, 22.866], [4.112, 0.44, 21.493], [4.313, 5.527, 23.378], [3.148, 7.191, 19.208], [2.987, 0.635, 23.14], [4.472, 0.938, 16.705], [10.413, 2.503, 14.105], [2.485, 3.782, 19.45], [8.441, 3.942, 14.257], [4.056, 5.695, 12.136], [5.54, 3.607, 15.885], [8.964, 7.168, 18.654], [6.379, 1.471, 19.349], [9.248, 4.528, 17.441], [9.988, 9.88, 19.452], [2.402, 6.672, 14.152], [1.77, 9.902, 15.547], [0.443, 10.008, 15.584], [6.561, 7.759, 18.825], [8.238, 5.198, 14.753], [5.401, 0.545, 15.605], [1.2, 2.882, 17.526], [6.782, 3.97, 18.292], [9.028, 6.516, 19.965], [9.239, 10.129, 11.91], [0.98, 3.282, 16.224]]}, "notes_on_the_results": {"known_limit": "Where our DFT code holds a lanthanide's 4f shell in the core, it uses pslibrary's PAW files with an added f projector. That projector was set by agreement with VASP, so a repeat in VASP isn't wholly independent. "}, "run_times": ["melt and quench of 2 cells with the learned potential PET-MAD, 64 runs (164 atoms): 2,184 to 7,458 s each on 4 vCPUs (AMD EPYC, Intel Xeon).", "r²SCAN relaxation in our DFT code, 128 runs (164 atoms): 127 to 865 s each on 16 vCPUs (AMD EPYC, Intel Xeon).", "HSE06 single point in our DFT code, 4 runs (164 atoms): 640 to 742 s each on 16 vCPUs (AMD EPYC, Intel Xeon)."]}